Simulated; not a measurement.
{"molecule": "ZrF3(NH2)", "what": "The cross section and rate for the ionisation of amidotrifluorozirconium by electrons, with its polarisability, in the gas", "formula": "H2F3NZr", "ligands": {"NH2": "amido"}, "about": "Each species is calculated as one molecule in vacuum, in its lowest form found. Molecules are chosen to fill series, and some have never been made.", "series": ["The ions of MF3(NH2), in the gas", "The ions of ZrF3X, in the gas", "The ions of ZrFₙ(NH2), in the gas", "The ions of ZrF₄₋ₙ(NH2)ₙ, in the gas"], "method": {"structure": "The lowest form found of the neutral, a singlet, from starts that the learned potential OrbMol-v2 proposed. It was relaxed in ωB97X-D3(BJ), in PySCF.", "cross_section": "The binary-encounter-Bethe (BEB) model of Kim and Rudd (Phys. Rev. A 50, 3954), a formula with no fitted constant, on the binding and kinetic energies of Hartree–Fock orbitals from PySCF 2.15.1. Those are in def2-TZVP. The level with the largest share (100%) of the orbital that ωB97X-D3(BJ)'s ion lacks is moved to ωB97M-V's vertical ionisation energy, as is any that lies above that, and the others keep Hartree–Fock's energies, which are often too deep. The rates depend strongly on those levels, so they're rougher than the peak. It's the total over all the ions that a collision gives, but leaves out excitation followed by autoionisation. Orbitals of like energies are listed together. Atoms beyond Ne have that basis uncontracted, and SBKJC core potentials, after Huo and Kim (Chem. Phys. Lett. 319, 576). Ionisation from those cores is left out.", "on_G₀W₀'s_levels": "The same sum, on ωB97X-D3(BJ)'s orbitals in that basis, with their binding energies from PySCF's G₀W₀ (density-fitted, by analytic continuation), and with no level moved. Each estimates a band of the photoelectron spectrum, without spin–orbit coupling, though beyond about 20 eV a real band often breaks up into satellites. Levels that DFT puts deeper than 40 eV only keep DFT's energies, and are marked so. A level's make-up is Löwdin's, in the free atoms' orbitals.", "dipole_and_polarisability": "ωB97M-V without its VV10 term, in PySCF, with all electrons in x2c-TZVPPall and diffuse functions. The polarisability is the electronic part alone, from the dipole in small static fields."}, "checks_against_measurements": ["On 1 measured peak cross section of a transition metal's compound, BEB on Hartree–Fock's levels is off by 0.30 Å² (2.0%), but that is too few to judge. BEB on G₀W₀'s levels is off by 9.7%.", "The rates, and the cross sections away from the peak, aren't checked.", "On 23 measured first photoelectron bands of transition metals' compounds (mostly closed shells), G₀W₀ is off by a mean of 0.25 eV (2.6%) and at most 0.7 eV, which passes the limit of 5% that was set beforehand. Their deeper levels aren't checked.", "On 16 measured polarisabilities (of hydrides, halides, three metallocenes and OsO4), ωB97M-V is off by a mean of 0.31 Å³ (3.6%), which passes the limit of 6% that was set beforehand, as do its trends. It had no case like this one, so this counts as unchecked."], "vertical_ionisation_energy_eV": {"ωB97M-V": 10.58, "PBE0-D3(BJ)": 10.46, "r²SCAN-D4": 10.33, "B2GP-PLYP-D3(BJ)": 10.55, "CCSD(T)": 10.63}, "Hartree–Fock_orbitals_[binding_eV,kinetic_eV,electrons]": [[11.7, 39.6, 2, "moved to the ionisation energy"], [15.3, 46.3, 2], [17.0, 83.2, 6], [17.4, 78.8, 4], [17.5, 70.9, 2], [18.1, 67.8, 2], [18.1, 79.5, 4], [18.4, 54.3, 2], [30.5, 50.7, 2], [39.8, 87.6, 4], [41.2, 91.5, 2], [44.1, 55.4, 2], [45.3, 61.1, 4], [70.7, 27.8, 2], [423.3, 601.9, 2], [714.9, 1013.4, 6]], "BEB_cross_section_Å²": {"12 eV": 0.145, "15 eV": 0.449, "20 eV": 1.52, "30 eV": 4.12, "50 eV": 6.82, "70 eV": 7.98, "100 eV": 8.48, "200 eV": 7.64, "500 eV": 4.97, "1000 eV": 3.14}, "its_peak": {"eV": 107, "Å²": 8.49}, "BEB_rate_coefficient_for_Maxwellian_electrons_m³_per_s": {"kT = 2 eV": {"value": 7.9e-17, "with_the_methods'_highest_and_lowest_ionisation_energies": [7.7e-17, 9.1e-17]}, "kT = 3 eV": {"value": 7.5e-16, "with_the_methods'_highest_and_lowest_ionisation_energies": [7.3e-16, 8.1e-16]}, "kT = 5 eV": {"value": 6e-15, "with_the_methods'_highest_and_lowest_ionisation_energies": [6e-15, 6.3e-15]}, "kT = 10 eV": {"value": 4e-14, "with_the_methods'_highest_and_lowest_ionisation_energies": [4e-14, 4.1e-14]}}, "on_G₀W₀'s_levels": {"G₀W₀_levels_[binding_eV,kinetic_eV,electrons,make-up]": [[10.7, 42.2, 2, "86% N 2p"], [13.8, 54.0, 2, "58% N 2p, 22% F 2p"], [14.7, 85.0, 6, "98% F 2p"], [15.2, 77.1, 4, "84% F 2p"], [15.5, 77.9, 4, "84% F 2p"], [15.9, 78.3, 4, "84% F 2p"], [17.1, 37.1, 2, "61% N 2p, 29% H 1s"], [26.6, 51.3, 2, "61% N 2s, 29% H 1s"], [34.9, 101.8, 4, "76% F 2s"], [35.8, 104.9, 2, "85% F 2s"], [39.1, 43.2, 2, "89% Zr 4p"], [40.0, 48.0, 4, "80% Zr 4p"], [62.1, 27.8, 2, "97% Zr 4s", "DFT's"], [392.0, 601.4, 2, "100% N 1s", "DFT's"], [673.3, 1012.9, 6, "100% F 1s", "DFT's"]], "BEB_cross_section_Å²": {"12 eV": 0.125, "15 eV": 0.488, "20 eV": 2.35, "30 eV": 5.36, "50 eV": 8.44, "70 eV": 9.67, "100 eV": 10.1, "200 eV": 8.94, "500 eV": 5.74, "1000 eV": 3.61}, "its_peak": {"eV": 101, "Å²": 10.1}, "BEB_rate_coefficient_for_Maxwellian_electrons_m³_per_s": {"kT = 2 eV": 9.3e-17, "kT = 3 eV": 9.8e-16, "kT = 5 eV": 8.2e-15, "kT = 10 eV": 5.2e-14}, "agreement": "Its first level, at 10.69 eV, is 1% above ωB97M-V's vertical ionisation energy. Its peak is 19% above that on Hartree–Fock's levels, and its rate at kT = 3 eV is 32% above theirs."}, "in_ωB97M-V": {"dipole_moment_D": 2.43, "mean_polarisability_Å³": 6.86}, "atoms_in_ωB97X-D3(BJ)_Å": "Zr 0.000 0.000 0.000; F -0.649 1.561 -0.888; F 0.438 0.278 1.838; F 1.576 -0.612 -0.899; N -1.443 -1.409 -0.094; H -1.555 -2.183 0.549; H -2.167 -1.464 -0.799", "run_times": ["ωB97X-D3(BJ) relaxations of a neutral species, with its vibrations, and its single points in four functionals and with spin–orbit coupling, and its ions at that structure, its Hartree–Fock orbitals and its dipole in small fields, in PySCF (7 atoms): 460 s on 4 vCPUs (AMD EPYC).", "ωB97X-D3(BJ) single points of a neutral and its cation, with the neutral's Hartree–Fock orbitals and G0W0 levels, in PySCF (7 atoms): 36 s on 4 vCPUs (Intel Xeon)."]}